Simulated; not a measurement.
{"formula": "C16H8Cl3Cu2N4S4Se4", "space_group": "P-1", "property": "Bader charges", "method": {"name": "r²SCAN+rVV10, with Bader's analysis of the density", "program": "our DFT code", "known_error": "In our tests on over 100 crystals, our DFT code's and VASP's mean charges of an element differed by 0.01 e in the median, and by about 0.3 e at most, in perchlorates, where our DFT code's match a calculation with all the electrons."}, "notes": ["Sites are numbered by element in the order of the structure's list, and are given only where an element's atoms differ by 0.05 e or more.", "A Bader charge is not an oxidation state: in a salt it's usually smaller, and in an alloy it also counts how the atoms share the space.", "Our own script averages the atoms' charges, and gives any maximum of the density on a bond between two like atoms of a non-metal or metalloid to those atoms.", "Electrons between the atoms, as in an electride, count as an atom's unless the density has a maximum there."], "structure": {"cell": {"a": 6.883, "b": 7.502, "c": 11.584, "alpha": 84.03, "beta": 89.89, "gamma": 79.03}, "sites": [["Cu", "2i", 0.302, 0.0526, 0.0613], ["C", "2i", 0.153, 0.5533, 0.2012], ["C", "2i", 0.1916, 0.3367, 0.3554], ["C", "2i", 0.1969, 0.4198, 0.1265], ["C", "2i", 0.2321, 0.1989, 0.2809], ["C", "2i", 0.2469, 0.0142, 0.4962], ["C", "2i", 0.2663, 0.8863, 0.5901], ["C", "2i", 0.2911, 0.7206, 0.7962], ["C", "2i", 0.3261, 0.5873, 0.7254], ["N", "2i", 0.1533, 0.5116, 0.3167], ["N", "2i", 0.2383, 0.241, 0.1664], ["H", "2i", 0.1185, 0.6967, 0.168], ["H", "2i", 0.2041, 0.452, 0.0335], ["H", "2i", 0.2958, 0.7012, 0.8902], ["H", "2i", 0.3615, 0.4428, 0.7551], ["Se", "2i", 0.1901, 0.2644, 0.5171], ["Se", "2i", 0.2768, 0.951, 0.3422], ["S", "2i", 0.2421, 0.9431, 0.7326], ["S", "2i", 0.3182, 0.6523, 0.5781], ["Cl", "1a", 0, 0, 0], ["Cl", "2i", 0.4825, 0.2161, 0.9192]], "relaxed_in": "r²SCAN+rVV10", "starting_structure": "a measured one from the Crystallography Open Database"}, "values": {"mean_charges_e": {"Cu": 0.73, "C": 0.09, "N": -1.28, "H": 0.14, "Se": 0.48, "S": 0.3, "Cl": -0.69}, "charges_of_unlike_sites_e": {"C1": 0.56, "C2": 0.45, "C3": 0.5, "C4": 0.39, "C5": -0.43, "C6": -0.32, "C7": -0.2, "C8": -0.21, "H1": 0.12, "H2": 0.1, "H3": 0.16, "H4": 0.17}, "mean_basin_volumes_Å3": {"Cu": 13.6, "C": 10.2, "N": 14.1, "H": 6.3, "Se": 25.8, "S": 22.4, "Cl": 30.9}}, "ground_state": {"method": "r²SCAN+rVV10", "program": "our DFT code", "energy_above_hull_meV_per_atom": 368, "magnetic_order": "none"}, "notes_on_the_results": {"notes": ["The remaining notes are on the crystal's structure and ground state.", "The ground state's Fermi level lies about 0.2 eV below a gap of about 0.8 eV, with 1 hole between them for every 41 atoms."]}, "run_times": {"this_property": ["Our DFT code, r²SCAN+rVV10 single point with Bader charges (41 atoms, 168 k-points): 75 s on 16 vCPUs (AMD EPYC)."]}}